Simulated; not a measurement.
{"reaction": "[Ag(NEt2)]2 → 2 Ag(NEt2)", "what": "Splitting the dimer of (diethylamido)silver, in the gas", "ligands": {"NEt2": "diethylamido"}, "about": "Each species is calculated as one uncharged molecule in vacuum, in its lowest form found, whatever its form in a real solid, liquid or vapour. Molecules are chosen to fill series, and some have never been made.", "series": ["Splitting the dimer of M(NEt2), in the gas", "Splitting the dimer of AgZ, in the gas"], "method": {"program": "The DFT code, in Gaussian basis sets, with all electrons and scalar relativity (X2C).", "structures": "Shapes, conformers and spins were searched with the learned potential OrbMol-v2. The lowest few of each spin were then relaxed in PBE0-D3(BJ), which also gave the harmonic vibrations. That used x2c-TZVPPall on C and H, and the energies' basis on other atoms.", "energies": "Single points on those structures, each with a search for lower electronic states, in x2c-TZVPPall (quadruple zeta from K on) with added diffuse functions, and with no counterpoise correction. Open shells are unrestricted, and so is a singlet where that lowers it. Each species has the spin that is lowest in ωB97M-V, which is the main method. ωB97M(2) is a double hybrid. Its second-order term can fail badly for a partly filled d shell, above all in the first row.", "CCSD(T)": "On restricted Hartree–Fock orbitals, in x2c-TZVPPall, plus MP2's change on going to x2c-QZVPPall with added diffuse functions. Hf to Hg instead have cc-pwCVTZ-PP and cc-pwCVQZ-PP, with core potentials. The valence is correlated, with any shells just under it, and the rest is frozen. It isn't extrapolated to a complete basis.", "thermal_terms": "An ideal gas at 1 bar, of rigid rotors with PBE0-D3(BJ)'s unscaled harmonic vibrations. The entropy of modes under about 100 cm⁻¹ is damped by Grimme's formula. Only one conformer counts, so entropies and free energies of floppy molecules are rough. All the methods share these terms, and the spin–orbit shift.", "charges_and_bond_orders": "Intrinsic charges and spin populations come from the DFT code's own form of intrinsic atomic orbitals, and bond orders are Wiberg–Mayer indices in similar orbitals.", "spin_orbit_coupling": "Its shift is that of self-consistent two-component PBE0, in a triple-zeta basis with spin–orbit core potentials on heavy atoms. A light degenerate radical has its first-order lowering instead, and a free F, Cl or Br atom has its hydride's shift plus that lowering (an atom's from the DFT code's built-in PBE atom)."}, "check_against_measurements": "This reaction counts as unchecked, as the check had too few cases like it. On 20 measured enthalpies of splitting dimers (halides of Li, Na, K, Al, Ga, In, Sn and Fe, and Al2Me6), ωB97M-V is off by a mean of 5 kJ/mol (3.1%), and passes the marks that were set beforehand.", "check_of_the_search": "Of 139 random reactions that were searched again, with 2.5 times the effort and other random starts, 0 of 263 species and 2 of 32 saddles came out over 4 kJ/mol lower. The largest fall in a barrier was 41 kJ/mol (13%). The reaction enthalpies moved by a mean of 0.1 kJ/mol (0.04%). That leaves out 1 whose repeat hadn't ended.", "products_less_reactants": {"enthalpy_at_298_K_kJ_per_mol": {"ωB97M-V": 211.6, "PBE0-D3(BJ)": 193.7, "r²SCAN-D4": 192.7, "ωB97M(2)": 215.8, "CCSD(T)": 208.9}, "agreement": "The 5 values agree on its sign. They span 23 kJ/mol, or 11% of ωB97M-V's.", "its_parts_kJ_per_mol": {"ωB97M-V electronic energy": 217.8, "spin–orbit shift": 1.3, "PBE0-D3(BJ) zero-point energy": -6.1, "heating to 298 K": -1.3}, "PBE0-D3(BJ)_entropy_at_298_K_J_per_mol_K": 205, "ωB97M-V_Gibbs_energy_at_1_bar_kJ_per_mol": {"298 K": 150, "500 K": 106, "700 K": 63}, "D3(BJ)_dispersion's_part_of_PBE0's_value_kJ_per_mol": 33.8}, "ceilings_on_the_rate": {"method": "A rough ceiling, as no path was searched: the equilibrium constant, times the rate at which the two products would rejoin if every collision of hard spheres 5 Å across did so, and at most kT/h. A barrier to rejoining, a change of spin or the need to line up makes the real rate lower, perhaps by powers of ten. It's the forward rate alone, in the high-pressure limit, so a small molecule at a reactor's pressure can be far slower, and a surface far faster. The rates aren't checked against measurements, and an error of 10 kJ/mol changes one 8-fold at 300 °C. The methods share their entropies, whose error can be tenfold too, and isn't in the spread.", "200 °C": {"log10_of_the_rate_per_s": {"ωB97M-V": -3.1, "PBE0-D3(BJ)": -1.1, "r²SCAN-D4": -1.0, "ωB97M(2)": -3.5, "CCSD(T)": -2.8}, "spread_across_methods_in_powers_of_ten": 2.5, "in_ωB97M-V": {"set_by": "the products' parting", "ΔH_kJ_per_mol": 209, "log10_of_the_prefactor_of_exp(−ΔH/RT)_per_s": 20.0}}, "300 °C": {"log10_of_the_rate_per_s": {"ωB97M-V": 1.0, "PBE0-D3(BJ)": 2.7, "r²SCAN-D4": 2.7, "ωB97M(2)": 0.6, "CCSD(T)": 1.3}, "spread_across_methods_in_powers_of_ten": 2.1, "in_ωB97M-V": {"set_by": "the products' parting", "ΔH_kJ_per_mol": 208, "log10_of_the_prefactor_of_exp(−ΔH/RT)_per_s": 19.9}}, "400 °C": {"log10_of_the_rate_per_s": {"ωB97M-V": 3.9, "PBE0-D3(BJ)": 5.3, "r²SCAN-D4": 5.4, "ωB97M(2)": 3.6, "CCSD(T)": 4.1}, "spread_across_methods_in_powers_of_ten": 1.8, "in_ωB97M-V": {"set_by": "the products' parting", "ΔH_kJ_per_mol": 206, "log10_of_the_prefactor_of_exp(−ΔH/RT)_per_s": 19.9}}}, "species": [{"species": "[Ag(NEt2)]2", "name": "(diethylamido)silver dimer", "formula": "C8H20Ag2N2", "spin": "singlet", "spins_tried": ["singlet", "quintet"], "starts_relaxed": {"by the learned potential": 70, "by DFT, until clearly higher": 5}, "in_PBE0-D3(BJ)": {"bonds_to_the_centre": [{"ligand": "NEt2", "count": 2, "binds": "bridging", "distances_Å": {"Ag–N": [2.268, 2.271]}, "sum_of_those_bonds'_orders": 0.73, "ligand's_intrinsic_charge_e": -0.53}], "angles_degrees": {"N–Ag–N": [108]}, "distance_between_the_centres_Å": 2.675, "bond_order_between_the_centres": 0.03, "centre's_charge_e": {"intrinsic": 0.53, "Bader": 0.45}, "dipole_moment_D": 0.01, "highest_filled_level_eV": -5.36, "orbital_gap_eV": 3.8, "zero_point_energy_kJ_per_mol": 723.4, "entropy_at_298_K_J_per_mol_K": 555, "strongest_harmonic_infrared_bands_[cm⁻¹,km/mol]": [[1192, 119], [2935, 660], [2945, 144], [3095, 106], [3119, 179]], "atoms_Å": "Ag 0.000 0.000 0.000; C 3.102 1.061 -0.862; C 3.196 -0.281 -0.175; N 2.085 -0.554 0.709; C 2.266 -1.850 1.322; C 1.150 -2.231 2.264; H 2.195 1.128 -1.469; H 3.958 1.226 -1.518; H 3.077 1.874 -0.131; H 3.272 -1.069 -0.944; H 4.144 -0.326 0.387; H 3.221 -1.876 1.874; H 2.355 -2.628 0.544; H 1.061 -1.508 3.080; H 0.190 -2.265 1.741; H 1.327 -3.214 2.705; Ag 1.337 1.142 2.016; C 0.178 3.366 -0.260; C -0.930 2.992 0.694; N -0.746 1.697 1.310; C -1.853 1.428 2.200; C -1.750 0.096 2.902; H 1.144 3.398 0.253; H 0.000 4.349 -0.701; H 0.256 2.640 -1.075; H -1.010 3.772 1.470; H -1.890 3.019 0.151; H -2.804 1.463 1.642; H -1.929 2.225 2.960; H -1.719 -0.726 2.181; H -0.841 0.042 3.509; H -2.604 -0.068 3.561"}}, {"species": "Ag(NEt2)", "name": "(diethylamido)silver", "formula": "C4H10AgN", "spin": "singlet", "spins_tried": ["singlet", "triplet"], "starts_relaxed": {"by the learned potential": 38, "by DFT, until clearly higher": 2}, "in_PBE0-D3(BJ)": {"bonds_to_the_centre": [{"ligand": "NEt2", "count": 1, "distances_Å": {"Ag–N": 2.076}, "bond_order": 0.74, "relaxed_force_constant_N_per_m": 159, "ligand's_intrinsic_charge_e": -0.44}], "centre's_charge_e": {"intrinsic": 0.44, "Bader": 0.39}, "dipole_moment_D": 2.42, "highest_filled_level_eV": -5.1, "orbital_gap_eV": 2.85, "zero_point_energy_kJ_per_mol": 358.7, "entropy_at_298_K_J_per_mol_K": 380, "strongest_harmonic_infrared_bands_[cm⁻¹,km/mol]": [[1199, 66], [1353, 53], [2907, 241], [2944, 131], [3093, 84]], "atoms_Å": "Ag 0.000 0.000 0.000; C 0.124 -2.694 1.724; C 1.164 -2.672 0.627; N 1.564 -1.338 0.262; C 2.532 -1.354 -0.803; C 2.955 0.034 -1.231; H -0.816 -2.244 1.378; H 0.470 -2.128 2.591; H -0.097 -3.715 2.040; H 2.060 -3.204 0.992; H 0.804 -3.264 -0.235; H 3.426 -1.889 -0.439; H 2.190 -1.924 -1.687; H 3.312 0.606 -0.373; H 3.751 -0.008 -1.977; H 2.113 0.578 -1.676"}}], "notes_on_the_results": {"remarks": ["The dimer is bridged by 2 NEt2."]}, "run_times": ["search over shapes, conformers and spins, with the learned potential OrbMol-v2, 2 runs (16 to 32 atoms): 90 to 444 s each on 4 vCPUs (AMD EPYC).", "PBE0-D3(BJ) relaxations and vibrations, in the DFT code (32 atoms): 105 s on one H200.", "single points in four functionals, with PBE0's charges and bond orders, in the DFT code (32 atoms): 385 s on 16 vCPUs (Intel Xeon).", "PBE0-D3(BJ) relaxations and vibrations, in the DFT code (16 atoms): 213 s on 8 vCPUs (AMD EPYC).", "single points in four functionals, with PBE0's charges and bond orders, in the DFT code (16 atoms): 401 s on 8 vCPUs (AMD EPYC).", "PBE0 single points without and with spin–orbit coupling, in the DFT code (32 atoms): 24 s on 16 vCPUs (AMD EPYC).", "CCSD(T) in a triple-zeta basis, and MP2 in a quadruple-zeta one, in the DFT code (32 atoms): 89 s on one H200.", "PBE0 single points without and with spin–orbit coupling, in the DFT code (16 atoms): 26 s on 4 vCPUs (AMD EPYC).", "CCSD(T) in a triple-zeta basis, and MP2 in a quadruple-zeta one, in the DFT code (16 atoms): 168 s on 16 vCPUs (AMD EPYC)."]}